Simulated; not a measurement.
{"formula": "Mg4PdAg5", "space_group": "C2/m", "property": "optical response and colour of a metal", "method": {"name": "r²SCAN", "program": "dft", "known_error": "In our tests on 21 metals, its reflectance near 633 nm missed the measured one by 4 percentage points in the median, but by 19 to 28 in copper, TiN and AuAl₂, and in an earlier test by 38 in VN."}, "notes": ["The spectrum is that of independent particles, without local fields or spin–orbit coupling. The free electrons' damping isn't calculated, but taken as 0.1 eV. The transitions between bands are smeared by 0.1 eV, and their lifetimes, which would smooth peaks and dips, are left out.", "A reflectance is a flat surface's at normal incidence, and the colour is that of its mirror reflection in daylight. They and ε are means over polarisations. The film is free-standing and has that mean ε, and the sunlight is AM1.5G. The sphere is far smaller than the wavelength, and a value for a range is a mean over photon energy. The dip is the lowest clear local minimum from 390 to 750 nm, and its place is only rough.", "r²SCAN puts the filled d bands of Ag too high, so any transitions from them begin too low, in a true metal by some tenths of an eV.", "The lowest plasmon is taken as the first energy at which ε₁ rises through zero with an ε₂ under 2, or under 5 if that zero is sharp. The strongest peak of energy loss can lie far higher."], "structure": {"cell": {"a": 14.188, "b": 4.518, "c": 5.699, "beta": 108.06}, "sites": [["Mg", "4i", 0.1932, 0, 0.2936], ["Mg", "4i", 0.4074, 0, 0.1089], ["Pd", "2a", 0, 0, 0], ["Ag", "2c", 0, 0, 0.5], ["Ag", "4i", 0.2021, 0, 0.8037], ["Ag", "4i", 0.3958, 0, 0.5992]], "relaxed_in": "r²SCAN", "starting_structure": "a calculated one from the Alexandria database"}, "values": {"unscreened_plasma_energy_of_free_electrons_eV": 7.65, "least_unscreened_plasma_energy_over_polarisations_eV": 7.29, "polarisation_of_plasmon_and_onset": "in the direction in which the crystal conducts best", "lowest_plasmon_eV": 7.58, "interband_onset_eV": null, "reflectance_percent": {"450 nm": 64, "550 nm": 69, "633 nm": 86, "650 nm": 88}, "permittivity_at_633_nm": {"ε1": -14, "ε2": 4.1}, "dip_in_reflectance": {"wavelength_nm": 500, "reflectance_percent": 59}, "interband_ε2": {"0.5 eV": 72, "0.75 eV": 27, "1 eV": 13, "1.25 eV": 6.2, "1.5 eV": 3.7, "2 eV": 3.5, "3 eV": 6.1, "5 eV": 3.3}, "plasmonic_quality_−ε1/ε2_at_633_nm": 3.3, "colour_CIELAB": {"L*": 88, "a*": 10, "b*": 7, "C*": 12}, "sunlight_absorbed_by_an_opaque_piece_percent": 16, "daylight_through_a_10_nm_film_percent": 47, "width_of_hyperbolic_range_eV": 0.0, "absorption_of_a_small_sphere_in_water_um2_per_um3": {"400 to 700 nm": 24, "700 to 1350 nm": 0.98}, "mean_interband_ε2_from_800_to_2500_nm": 19}, "ground_state": {"method": "r²SCAN", "program": "dft", "energy_above_hull_meV_per_atom": 32, "magnetic_order": "none"}, "notes_on_the_results": {"notes": ["The free electrons' plasma energy is 7.65 eV (8.1 along b, 7.5 at 4° from a and 7.3 nearly perpendicular to the ab plane). The plasmon is given for light polarised in the direction in which the crystal conducts best. With the transitions between bands, the lowest plasmon lies at 7.58 eV, where that polarisation's ε₁ rises through zero and ε₂, with the free electrons' part, is 1.7.", "Up to 8 eV, the mean ε₂ of the transitions between bands has local peaks of 8.5 at 2.6 eV and 3.7 at 4.6 eV. For light polarised in the direction in which the crystal conducts best, the ε₂ of the transitions between bands is already over 1 at 0.3 eV, the lowest energy that is looked at, so no onset is given. A clear window, in which it stays under 1 just above the plasmon, is looked for only where the plasmon lies under 5 eV.", "At 633 nm, depending on the polarisation, the reflectance runs from 84 to 88%, a contrast of 4 points.", "Between 0.5 and 5 eV, a small sphere of it in water absorbs with its most prominent peak at 3.87 eV, where its cross-section for each volume is 133 μm² per μm³ and ε is −3.2 + 2.9i for the polarisation that absorbs most. The sphere's plasmon needs ε₁ near −3.5 and a small ε₂.", "From 7.58 eV to 7.81 eV, ε₁ is negative for one polarisation and positive for another. But to count as hyperbolic it has to be larger in size than ε₂ in both, and no such range is 0.05 eV wide. Within that stretch it comes nearest at 7.69 eV, where ε is −0.09 + 1.6i at 18° from a and 0.09 + 1.7i at 37° from c."]}, "run_times": {"this_property": ["r²SCAN single point with independent-particle optics (10 atoms, 360 k-points, 180-point k-mesh for the optics, 135 bands, k·p interpolation between the k-points): 46 s on 16 vCPUs (AMD EPYC)."]}}